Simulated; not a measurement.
{"formula": "NdMn2O5", "space_group": "Pbam", "property": "a calculation that gave no result", "of": {"calculation": "the dielectric response"}, "method": {"name": "the dielectric response, for the crystal as relaxed in r²SCAN+U (U = 1.7 eV on Mn)", "program": "our DFT code"}, "notes": ["Perturbation theory here doesn't take r²SCAN+U with spin. So this calculation moves atoms for the vibrations and the Born charges, and takes the electronic permittivity from HSE06, or failing that from PBEsol. It also repeats the whole in PBEsol, for comparison.", "The remaining notes are on the crystal's structure and ground state.", "Nd is calculated as trivalent, with its 4f electrons held in the core, so their moment and levels are left out. Its PAW file is pslibrary's, regenerated with an added f projector that was set by agreement with VASP.", "In our tests on oxides, the gap in r²SCAN with a U missed measured ones by 0.5 eV on average, and was about as often too wide as too narrow.", "r²SCAN+U can choose the wrong magnetic order, or give one to a crystal that really has none."], "structure": {"cell": {"a": 7.518, "b": 8.65, "c": 5.728}, "sites": [["Nd", "4g", 0.1414, 0.3275, 0], ["Mn", "4e", 0, 0, 0.2577], ["Mn", "4h", 0.0888, 0.6492, 0.5], ["O", "4f", 0, 0.5, 0.2781], ["O", "4g", 0.1566, 0.0515, 0], ["O", "4h", 0.1515, 0.0626, 0.5], ["O", "8i", 0.0977, 0.7943, 0.2494]], "relaxed_in": "r²SCAN+U (U = 1.7 eV on Mn)", "starting_structure": "a measured one from the Crystallography Open Database"}, "ground_state": {"method": "r²SCAN+U", "program": "our DFT code", "energy_above_hull_meV_per_atom": 0, "magnetic_order_without_4f_moments": "antiferromagnetic"}, "notes_on_the_results": {"notes": ["It was stopped before it finished."]}, "run_times": {"this_calculation": ["Our DFT code, r²SCAN+U finite-difference Γ-point phonons with their ground state, unfinished (64 atoms, 24 k-points, spin-polarised): 5.0 h on 16 vCPUs (Intel Xeon)."]}}